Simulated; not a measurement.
{"formula": "Rb2CuTaSe4", "space_group": "Fddd", "property": "point defect", "of": {"defect": "Ta vacancy"}, "method": {"name": "DD-RSH-CAM supercell at one k-point, with the atoms held where r²SCAN+rVV10 left them after a search in PBEsol, and corrected for its size", "program": "VASP 6.6.1, with our DFT code for the band gap and the permittivities, and pydefect 0.10.1 for the correction"}, "notes": ["Charges from +3 to −5 were calculated, in a supercell of 48 atoms whose images lie 11.0 Å apart. There, at one mean-value k-point, away from Γ, VASP relaxed 56 defect structures with PBEsol, and then, with r²SCAN+rVV10, the best at each charge that the defect held. A relaxation stops, often at its first step in the second functional, once it is predicted to gain under 4 meV more in the first or 8 meV in the second, and that gain is counted. One that runs out of steps may have up to 50 meV left. The size correction (after Kumagai and Oba) uses a static permittivity of 6.3 to 7.5 by axis.", "Only the nearest neighbours are listed, so longer bonds may be left out.", "The remaining notes are on the crystal's structure and ground state.", "r²SCAN+rVV10 puts Cu's and Ag's filled d levels too high, so such a compound's gap is typically 0.6 to 1.1 eV too narrow, and can close."], "caution": "Some of these results are doubtful; see the notes after them.", "values": {"host_band_gap_eV": 3.83, "stable_charges": [2, 1, 0, -1, -3], "further_charges_may_be_stable": true, "transition_levels": [{"charges": "+2/+1", "above_valence_band_eV": 0.45, "below_conduction_band_eV": 3.38}, {"charges": "+1/0", "above_valence_band_eV": 1.83, "below_conduction_band_eV": 2.0}, {"charges": "0/-1", "above_valence_band_eV": 2.03, "below_conduction_band_eV": 1.8}, {"charges": "-1/-3", "above_valence_band_eV": 3.68, "below_conduction_band_eV": 0.16}]}, "structure": {"origin_choice": 2, "cell": {"a": 5.737, "b": 13.816, "c": 24.436}, "sites": [["Rb", "16g", 0.125, 0.125, 0.4457], ["Cu", "8a", 0.125, 0.125, 0.125], ["Ta", "8b", 0.125, 0.125, 0.625], ["Se", "32h", 0.1198, 0.2747, 0.9314]], "relaxed_in": "r²SCAN+rVV10", "starting_structure": "a measured one from the Crystallography Open Database"}, "ground_state": {"method": "r²SCAN+rVV10", "program": "our DFT code", "energy_above_hull_meV_per_atom": 0, "magnetic_order": "none"}, "notes_on_the_results": {"notes": ["VASP then ran DD-RSH-CAM on ten of the defect's structures and on the perfect cell, with the atoms held. Those are the states that were stable in r²SCAN or might become so, and the hybrid hasn't tested any other charge. The valence-band top is the perfect cell's highest level, moved by r²SCAN's step from its k-point to the true top, and the gap of 3.8 eV is DD-RSH-CAM's by our DFT code. These values leave out spin–orbit coupling, which narrows the ground state's gap by 0.04 eV. DD-RSH-CAM's share of exact exchange falls from 100% at short range to 22% at long range, which is the inverse of the crystal's electronic permittivity, and is half way between at 0.4 Å. Where a band edge is made of d levels whose shell isn't full, DD-RSH-CAM's gap can be far too wide: by 1 to 3 eV in the monoxides from MnO to NiO (Liu et al., 2020, J. Phys.: Condens. Matter 32, 015502). In our tests it is 0.7 eV too wide in TiO₂, whose shell is empty, and in LiCoO₂, whose cobalt has no moment, it is 6.5 eV where HSE06 gives 4.2. In our tests DD-RSH-CAM gives Cu₂O its measured gap, but makes those of CuCl, CuBr and CuI 0.5 to 0.8 eV too wide.", "As the Fermi level rises through the gap, the defect's charge goes from +2 to +1, then 0, then −1, then −3. (+2/+1) lies 0.45 eV above the valence-band top and 3.38 eV below the conduction-band bottom. (+1/0) lies 1.83 eV above the valence-band top and 2.00 eV below the conduction-band bottom. (0/−1) lies 2.03 eV above the valence-band top and 1.80 eV below the conduction-band bottom. (−1/−3) lies 3.68 eV above the valence-band top and 0.16 eV below the conduction-band bottom. It takes more than one electron at once (negative U), and there the charge −2 lies 0.27 eV higher.", "Counting from the valence-band top, the study from r²SCAN+rVV10's energies, in HSE06's gap of 2.9 eV, has (+1/0) at 1.04 eV; (0/−1) at 1.61 eV; (−1/−2) at 2.68 eV; (−2/−3) at 2.82 eV. That puts (+1/0) 1.87 eV, (0/−1) 1.29 eV, (−1/−2) 0.23 eV and (−2/−3) 0.09 eV below HSE06's conduction-band bottom.", "At a charge of −3, its 4 nearest Se (at first 2.41 Å away) move by up to 0.6 Å outwards and 0.6 Å inwards, and its 2 nearest Cu (at first 2.87 Å away) move about 0.05 Å inwards, and two Se have formed a bond of 2.45 Å. At a charge of −1, its 4 nearest Se (at first 2.41 Å away) move about 0.35 Å inwards, and its 2 nearest Cu (at first 2.87 Å away) move about 0.3 Å inwards, and 4 atoms have between them formed 2 Se–Se bonds of 2.45 Å. At a charge of 0, with one unpaired electron and 76% of the atoms' spin on two Se and one Cu, its 4 nearest Se (at first 2.41 Å away) move about 0.4 Å inwards, and its 2 nearest Cu (at first 2.87 Å away) move about 0.3 Å inwards, and 4 atoms have between them formed 2 Se–Se bonds of 2.39 Å. At a charge of +1, one Se atom nearby moves 2.2 Å, and then has 2 Se at 2.31 to 2.42 Å, while one other Se atom moves 1.3 Å towards the site, and 4 atoms have between them formed 3 Se–Se bonds of 2.31 to 2.42 Å. At a charge of +2, with one unpaired electron and 83% of the atoms' spin on one Cu, one Se atom nearby moves 2.0 Å, and then has 2 Se at 2.30 to 2.44 Å, while one other Se atom moves 1.2 Å towards the site, and 4 atoms have between them formed 3 Se–Se bonds of 2.30 to 2.44 Å.", "At a charge of +2, DD-RSH-CAM leaves a force of 1.0 eV/Å, net of any in the perfect cell, on an atom, so that state might gain up to some tenths of an eV by relaxing.", "At a charge of −3 or above, the vacancy's holes can bond the anions around it in many ways. So further starting structures brought those anions together, or moved one towards the empty site. The most promising new structures, if any, were also relaxed in r²SCAN+rVV10, and count where it finds them clearly lower. A still lower one isn't ruled out. That near the conduction-band bottom, and at so high a charge, (−1/−3) may not lie in the gap at all, given the error of the correction for the cell's size.", "The study in r²SCAN has these doubts, which the hybrid hasn't tested. With the Fermi level at the conduction-band bottom, Cu on Ta's site and a distant vacancy of Cu together cost 1.9 eV less, so there this vacancy may turn into such a pair.", "The charge 0 is stable by only 0.10 eV, which is within this method's error, so it may not be stable at all."], "on_the_method": {"known_error": "This sort of defect wasn't checked systematically, but donors' levels deeper than 0.1 eV were 0.4 eV from measured ones on average, and anion vacancies' 0.2 eV."}}, "run_times": {"this_property": ["Our DFT code, r²SCAN DFPT permittivity and Born charges with their ground state (16 atoms, 40 k-points, further k-points of its own for the field's response): 22 s on 16 vCPUs (AMD EPYC).", "Our DFT code, RPA@r²SCAN dielectric matrix at one q-point with its ground state (16 atoms, 3 k-points, 2,020 empty bands, 150 eV screening cutoff): 2.9 min on 16 vCPUs (Intel Xeon).", "Our DFT code, DD-RSH-CAM single point (16 atoms, 24 k-points): 7.7 min on 16 vCPUs (Intel Xeon).", "Our DFT code, DD-RSH-CAM's screened stand-in single point with band energies (16 atoms, 24 k-points, bands at 4 k-points): 7.6 min on 16 vCPUs (Intel Xeon).", "Our DFT code, r²SCAN single point, 2 runs (16 atoms): 17 s (20 k-points) and 29 s (80 k-points) on 4 vCPUs (AMD EPYC).", "Our DFT code, r²SCAN single point with band energies, 2 runs (16 atoms, 20 k-points): 12 s (bands at 27 k-points) and 17 s (bands at 64 k-points) on 16 vCPUs (AMD EPYC).", "Our DFT code, HSE06 single point with band energies (16 atoms, 24 k-points, bands at 4 k-points): 3.4 min on 16 vCPUs (Intel Xeon).", "Our DFT code, r²SCAN single point with band energies (16 atoms, 75 k-points, bands at 4 k-points): 32 s on 4 vCPUs (Intel Xeon).", "Our DFT code, r²SCAN DFPT Γ-point phonons, permittivity and Born charges with their ground state (16 atoms, 40 k-points, further k-points of its own for the field's response): 76 s on 16 vCPUs (Intel Xeon).", "pydefect, finite-size charge corrections, 82 runs: 1 to 5 s each on 4 vCPUs, summing to 3.5 min.", "Its runs, timed or not, include those on the perfect crystal, and the semilocal search for the defect's structures."]}}